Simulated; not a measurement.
{"formula": "LuCuSn", "space_group": "P6_3/mmc", "property": "plasma frequency and Fermi velocity", "method": {"name": "r²SCAN", "program": "The DFT code and BoltzTraP2 26.3.1", "known_error": "In our tests on 28 metals, its plasma frequencies missed the measured ones by 13% in the median and were mostly too high, most of all in the magnets Fe and FeSn, at 1.7 and 2.6 times the measured."}, "notes": ["BoltzTraP2 interpolated the bands from 336 irreducible k-points. The sums over the Fermi surface are at 300 K, without spin–orbit coupling. The plasma frequency is Drude's, unscreened. All electrons are taken to have one mean free path λ, which isn't calculated. Correlations that make electrons heavier are left out.", "The remaining notes are on the crystal's structure and ground state.", "A real form can lie above another if it is made at high pressure or temperature. DFT can also misrank two forms, as r²SCAN puts rutile above anatase, and hcp Co above bcc."], "structure": {"cell": {"a": 4.444, "c": 7.197}, "sites": [["Lu", "2a", 0, 0, 0], ["Cu", "2c", "1/3", "2/3", 0.25], ["Sn", "2d", "1/3", "2/3", 0.75]], "relaxed_in": "r²SCAN", "starting_structure": "a calculated one from the Materials Project"}, "values": {"plasma_frequency_eV": 3.64, "rms_fermi_velocity_1e5_m_per_s": 5.96, "resistivity_times_mean_free_path_1e-16_ohm_m2": 23.8, "lowest_plasma_frequency_eV": 2.55, "highest_plasma_frequency_eV": 4.07, "resistivity_times_mean_free_path_along_best_axis_1e-16_ohm_m2": 20.3, "resistivity_times_mean_free_path_along_worst_axis_1e-16_ohm_m2": 36.3}, "ground_state": {"method": "r²SCAN", "program": "dft", "energy_above_hull_meV_per_atom": 90, "magnetic_order": "none"}, "notes_on_the_results": {"notes": ["The plasma frequency is 4.07 eV in the ab plane and 2.55 along c, with a root mean square of 3.64. On their own k-mesh, these sums have 0.29 states per eV and atom at the Fermi level.", "The resistivity times λ is 20.3 × 10⁻¹⁶ Ω m² in the ab plane and 36.3 along c, with a harmonic mean of 23.8.", "The remaining notes are on the crystal's structure and ground state.", "The crystal lies 90 meV per atom above another structure of this formula, one built by analogy with a form of LuAuSn, in space group F-43m."]}, "run_times": {"this_property": ["r²SCAN single point with band energies, 2 runs (6 atoms, 486 k-points): 12 s (bands at 64 k-points) and 16 s (bands at 135 k-points) on 4 vCPUs (AMD EPYC).", "r²SCAN single point with band energies, 3 runs (6 atoms, 486 k-points): from 10 s to 12 s (both of those: bands at 320 k-points) on 16 vCPUs (AMD EPYC), summing to 33 s.", "BoltzTraP2, band interpolation and Boltzmann transport, 3 runs (6 atoms, 6 bands): from 6 s (135 irreducible k-points) to 10 s (336 irreducible k-points) on 4 vCPUs (AMD EPYC), summing to 23 s.", "Together these used 12 vCPU-minutes."]}}